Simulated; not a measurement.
{"step": "CH2C(O)CHC(CH2)O* → CH2CCHC(CH2)O* + O*", "face": "PtSi(011)", "about": "Part of a network of reactions for the thermal atomic layer deposition of PtSi on itself. The slab was cut from the crystal at rev-vdW-DF2's lattice (a = 5.657, b = 3.626, c = 5.967 Å), and is 8.2 Å thick, with its lowest 50% of atoms held and Si outermost. In rev-vdW-DF2 it had the lowest surface energy of 37 endings of 9 low-index faces that aren't polar, each in its smallest cell, at chemical potentials midway between those of the film's equilibria with its two neighbouring solids. In rev-vdW-DF2's tests of this slab with Cl, CO and an adatom, a finer k-mesh than the energies' moved an energy of adsorption by up to 0.02 eV (1.4%), and more held layers by 0.11 eV (9.7%), where the percentages are of those energies' mean size.", "method": "Plane-wave PAW DFT in our DFT code. rev-vdW-DF2 made the structures and vibrations, from starts that learned potentials proposed, and r²SCAN+rVV10, optB88-vdW and RPBE are single points on those structures. optB88-vdW is close kin to rev-vdW-DF2, so their agreement shows little, and RPBE has no dispersion, so it binds large fragments too weakly. A star marks what is adsorbed. Each fragment is alone in its cell on a clean face, where a film that grows is crowded and rough. Energies are electronic, with no zero-point energy unless they say so. The slab is Pt48Si48, with its lowest 48 atoms held, in a cell of 1.58 nm² by 25 Å, with a dipole correction. Its k-mesh is 2×2 shifted for structures and 2×2 shifted for energies, which are extrapolated from a Gaussian smearing of 0.2 eV. Each energy had a search for lower electronic states. rev-vdW-DF2's also tested for a magnet, and the other methods have spin only where it found one. Wavenumbers are with the slab held still, so by the reduced mass the stretch of a bond to one of its atoms is too low, by up to about half where that atom is much the lighter. Reactants and products are each at their lowest found, and apart, from runs that aren't among those timed here. Atoms count as bonded within 1.22 times the sum of their covalent radii plus 0.1 Å, and hollows of different stacking aren't told apart.", "search": "The learned potential PET-MAD began 18 scans and 40 guesses with the bonds half made, and refined the lowest, which it also tried at 24 other places. Another learned potential climbed from 32 copies of the lowest tops. DFT tried 4 of the lowest paths, and a lower one may exist. Moves between sites and conformers are taken to be faster than the step. One calculator jumped between all these structures, which is the likely cause of any warning on its trajectory's energy.", "known_errors": ["Against 15 barriers of small molecules on Ru, Rh, Ir and NiAl, derived from measurements (three are those of functionals that match molecular beams, one of them RPBE), the mean absolute error was 0.41 eV (46% of the mean size) in rev-vdW-DF2, 0.50 (55%) in r²SCAN+rVV10, 0.35 (39%) in optB88-vdW and 0.16 (18%) in RPBE. On average rev-vdW-DF2 put the 7 from the gas 0.56 eV (77%) too low, the 5 splittings on the surface 0.29 eV (31%) too low and the 3 recombinations 0.28 eV (22%) too high. In rev-vdW-DF2, 29 differences between them of over 0.2 eV (0.87 on average) were 58% off, and 86% had the right sign. So rev-vdW-DF2 missed our pass mark (0.2 eV and 25%, with differences under 50% off and 85% right in sign). RPBE met it. Trends between faces are barely tested. No measured case had a halogen, a precursor or a large ligand, or was on Mo or a silicide.", "A random 162 steps were searched again on PET-MAD alone, about three times as hard and from another seed. In rev-vdW-DF2 its top was over 0.1 eV lower (about 14% of a typical barrier) in 24, and that much higher in 11. Only 10 of the lower ones were converged saddles that lead to the products, and those were at most 0.5 eV lower.", "As a test of the program alone, VASP made r²SCAN+rVV10 single points on the same structures for 1099 steps of smaller fragments without spin. Its barriers differed from our DFT code's by a mean 0.004 eV (0.6% of their mean size), and by at most 0.03."], "outcome": "The top is a saddle that was converged on DFT's forces, with a negative curvature along its mode. DFT relaxations from its two sides gave the structures before and after it. Those could stop at 0.05 eV/Å, so either may be a shelf and no true minimum.", "top_above_the_reactants_eV": {"rev-vdW-DF2": 1.6, "r²SCAN+rVV10": 1.71, "optB88-vdW": 1.49, "RPBE": 1.11, "range": "0.60 eV, 41% of their mean size (0.22 eV without RPBE)"}, "reaction_energy_eV": {"rev-vdW-DF2": 0.52, "r²SCAN+rVV10": 0.54, "optB88-vdW": 0.33, "RPBE": 0.0, "range": "0.54 eV, 155% of their mean size (0.21 eV without RPBE)", "signs": "too near zero to tell"}, "rates": {"about": "By transition-state theory, at kT/h over the highest in free energy of the top and the two sides, with no tunnelling, diffusion or count of equivalent paths. Where two fragments meet, a constant is per site, and is to be multiplied by both coverages. The adsorbate's atoms vibrate harmonically on a rigid slab, with imaginary modes and those under 50 cm⁻¹ raised to that, which understates the entropy of what is loosely bound.", "°C": [200, 300, 400], "forward": {"rev-vdW-DF2_zero_point_change_to_the_top_eV": -0.12, "rev-vdW-DF2_prefactor_over_the_top_at_300_°C_per_s": "1.9e+14", "log10_rate_constant_per_s": {"rev-vdW-DF2": [-1.6, 1.3, 3.3], "r²SCAN+rVV10": [-2.8, 0.3, 2.5], "optB88-vdW": [-0.4, 2.3, 4.2], "RPBE": [3.6, 5.6, 7.0], "range": [6.4, 5.3, 4.5], "range_without_RPBE": [2.4, 2.0, 1.7]}}, "backward": {"rev-vdW-DF2_zero_point_change_to_the_top_eV": -0.08, "rev-vdW-DF2_prefactor_over_the_top_at_300_°C_per_s": "2.9e+13", "log10_rate_constant_per_s": {"rev-vdW-DF2": [2.7, 4.6, 6.0], "r²SCAN+rVV10": [1.6, 3.8, 5.3], "optB88-vdW": [1.9, 4.0, 5.5], "RPBE": [2.4, 4.4, 5.8], "range": [1.1, 0.8, 0.7], "range_without_RPBE": [1.1, 0.8, 0.7]}}}, "in_rev-vdW-DF2": {"apart": {"CH2C(O)CHC(CH2)O*": "C to 1 Pt; O to 1 Si (×2); C to 1 Si", "CH2CCHC(CH2)O*": "C to 1 Si (×2); O to 1 Si", "O*": "O to 2 Si"}, "along_the_path": {"before": {"eV_against_the_top_on_the_structures_mesh": -1.5, "parting_C4–O5_Å": 1.39, "bonded": "O to 1 Si (×2); C to 1 Si"}, "top": {"eV_against_the_top_on_the_structures_mesh": 0.0, "parting_C4–O5_Å": 2.3, "bonded": "O to 1 Si (×2); C to 1 Si"}, "after": {"eV_against_the_top_on_the_structures_mesh": -0.09, "parting_C4–O5_Å": 2.95, "bonded": "O to 1 Si (×2); C to 1 Si"}}, "at_the_top": {"bonds_to_the_slab_Å": {"O5–Si(s)": [1.57], "C9–Si(s)": [1.97], "O12–Si(s)": [1.74]}, "own_bonds_Å": {"C1–C4": 1.3, "C4–C6": 1.36, "C6–C8": 1.41, "C8–C9": 1.48, "C8–O12": 1.35}, "bader_charge_e": -2.17, "bader_charges_e": {"C1": 0.1, "C4": -0.17, "O5": -1.35, "C6": 0.1, "C8": 0.61, "C9": -0.55, "O12": -1.33}, "work_function_eV": {"clean": 5.07, "with_it": 4.63}, "largest_move_of_a_slab_atom_Å": 0.15, "wavenumbers_cm-1": "189i 55 107 128 148 158 187 203 307 364 367 446 486 502 583 662 750 786 817 828 851 914 1027 1033 1053 1193 1277 1334 1389 1422 1857 2985 3028 3054 3064 3120", "structure_Å": "C1 0.00 0.00 3.18; H2 -0.09 0.99 2.74; H3 0.51 -0.10 4.15; C4 -0.51 -1.05 2.62; O5 -2.21 0.05 1.54; C6 -0.74 -2.34 2.26; H7 -1.76 -2.73 2.29; C8 0.28 -3.24 1.88; C9 1.72 -2.92 1.81; H10 1.98 -2.02 2.38; H11 2.33 -3.77 2.12; O12 -0.10 -4.50 1.58; Si(s) -2.57 0.43 0.05; Si(s) 2.11 -2.55 -0.09; Si(s) -0.22 -5.01 -0.08"}}, "notes_on_the_results": {"doubts": ["O* moves an atom of the slab by 1.6 Å, so it doesn't simply lie on the face as that was cut."]}, "run_times": ["a search for a fragment's poses with the learned potential PET-MAD (108 atoms): 728 s on 16 vCPUs (Intel Xeon).", "a search for a step's saddles with the learned potential PET-MAD (108 atoms): 711 s on 16 vCPUs (AMD EPYC).", "rev-vdW-DF2 search for a saddle and its ends in our DFT code, with the learned potential PET-MAD choosing the steps, 2 runs (108 atoms): 597 to 1,431 s each on 16 vCPUs (AMD EPYC).", "rev-vdW-DF2 relaxation of a slab in our DFT code (96 atoms): 43 s on 16 vCPUs (AMD EPYC).", "rev-vdW-DF2 single point on a slab in our DFT code, with a search for lower electronic states, 3 runs (96 to 108 atoms): 25 to 397 s each on 16 vCPUs (AMD EPYC).", "r²SCAN+rVV10 single point on a slab in our DFT code, with a search for lower electronic states, 2 runs (96 to 108 atoms): 137 to 285 s each on 16 vCPUs (AMD EPYC).", "optB88-vdW single point on a slab in our DFT code, with a search for lower electronic states, 2 runs (96 to 108 atoms): 42 to 83 s each on 16 vCPUs (AMD EPYC, Intel Xeon).", "RPBE single point on a slab in our DFT code, with a search for lower electronic states, 2 runs (96 to 108 atoms): 25 to 40 s each on 16 vCPUs (AMD EPYC).", "searches for saddles and their ends with a learned potential, and not DFT (108 atoms): 26 s on one shared H100.", "rev-vdW-DF2 force constants of an adsorbate by finite differences in our DFT code, 2 runs (108 atoms): 1,094 to 4,099 s each on 16 vCPUs (Intel Xeon)."]}